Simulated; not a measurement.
{"formula": "TlCr2RhO8", "space_group": "P-3m1", "property": "effective masses", "method": {"name": "r²SCAN without spin–orbit coupling or phonons, as the bare bands' conductivity masses, averaged over each edge's carriers at 300 K", "program": "The DFT code and BoltzTraP2 26.3.1", "known_error": "We have no test on the edges of a gap that may lie between d levels, whose masses depend strongly on the functional."}, "notes": ["A carrier's mass is the harmonic mean over directions.", "The distance to the next band is the least at one k-point, among the states within 0.1 eV of the edge.", "Values are capped at 50 mₑ. A heavier mass is only rough, and the interpolation's noise can make it far too light.", "Coordinates of k are in the reciprocal axes of the conventional cell.", "The remaining notes are on the crystal's structure and ground state.", "In our tests on compounds of Rh, Ir, Pd, Pt or Au with oxygen or a halogen, the gap in r²SCAN was typically 30 to 50% narrower than HSE06's, which may itself be too wide."], "caution": "Some of these results are doubtful; see the notes after them.", "structure": {"cell": {"a": 5.43, "c": 7.43}, "sites": [["Tl", "1a", 0, 0, 0], ["Cr", "2d", "1/3", "2/3", 0.2706], ["Rh", "1b", 0, 0, 0.5], ["O", "2d", "1/3", "2/3", 0.055], ["O", "6i", 0.1655, 0.8345, 0.3386]], "relaxed_in": "r²SCAN", "starting_structure": "a calculated one from the Alexandria database"}, "values": {"electron_mass_mₑ": 1.6, "electron_masses_by_direction_mₑ": {"in the ab plane": 1.1, "along c": "over 50"}, "electron_density_of_states_mass_mₑ": 9.4, "effective_density_of_conduction_states_at_300_K_per_cm3": 7.2e+20, "conduction_bottom_at": "near k = (0.18, 0.18, 0.5)", "distance_to_the_next_conduction_band_eV": 0.14, "hole_mass_mₑ": 1.9, "hole_masses_by_direction_mₑ": {"in the ab plane": 1.3, "along c": "over 50"}, "hole_density_of_states_mass_mₑ": 7.6, "effective_density_of_valence_states_at_300_K_per_cm3": 5.2e+20, "valence_top_at": "L", "distance_to_the_next_valence_band_eV": 0.17}, "ground_state": {"method": "r²SCAN", "program": "dft", "energy_above_hull_meV_per_atom": 33, "magnetic_order": "none"}, "notes_on_the_results": {"notes": ["Electrons, whose edge lies at a point near k = (0.18, 0.18, 0.5): 1.06 mₑ in the ab plane and 450 along c, with a harmonic mean of 1.59. Their density-of-states mass, with all bands and valleys, is 9.38 mₑ. At the edge's own wavevector, the next band lies 0.39 eV higher. Among the states within 0.1 eV of the edge, that vertical distance falls to about 0.14 eV.", "Holes, whose edge lies at L: 1.28 mₑ in the ab plane and 520 along c, with a harmonic mean of 1.91. Their density-of-states mass, with all bands and valleys, is 7.56 mₑ. At the edge's own wavevector, the next band lies 0.37 eV lower. Among the states within 0.1 eV of the edge, that vertical distance falls to about 0.17 eV.", "The gap of these bands, 1.27 eV, is well under HSE06's with spin–orbit coupling, 2.40, but HSE06 can overstate the gaps of such compounds, so either may be the nearer."]}, "run_times": {"this_property": ["r²SCAN single point with band energies, 2 runs (12 atoms, 75 k-points): 7 s (bands at 38 k-points) and 17 s (bands at 2 k-points) on 4 vCPUs.", "r²SCAN single point with band energies, 4 runs (12 atoms, 75 k-points): from 10 s (bands at 233 k-points) to 24 s (bands at 320 k-points) on 16 vCPUs (Intel Xeon), summing to 62 s.", "BoltzTraP2, band interpolation and Boltzmann transport (12 atoms, 5 bands, 490 irreducible k-points): 6 s on 4 vCPUs (AMD EPYC).", "Together these used 19 vCPU-minutes."]}}